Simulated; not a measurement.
{"step": "cyclo[C(CHC)CHCHCHCH]* → CHCHCHCHCCHC*", "face": "Ru(10-11)", "about": "Part of a network of reactions for the thermal atomic layer deposition of Ru on itself. The slab was cut from the crystal at rev-vdW-DF2's lattice (a = 2.711, c = 4.276 Å), and is 6.5 Å thick, with its lowest 50% of atoms held. In rev-vdW-DF2 its surface energy is 10% above that of the lowest face that was tried, (0001). In rev-vdW-DF2's tests of this slab with Cl, CO and an adatom, a finer k-mesh than the energies' moved an energy of adsorption by up to 0.02 eV (1.0%), a wider cell (where the site was the same) by 0.008 eV (0.4%), and more held layers by 0.09 eV (4.8%), where the percentages are of those energies' mean size.", "method": "Plane-wave PAW DFT in our DFT code. rev-vdW-DF2 made the structures and vibrations, from starts that learned potentials proposed, and r²SCAN+rVV10, optB88-vdW and RPBE are single points on those structures. optB88-vdW is close kin to rev-vdW-DF2, so their agreement shows little, and RPBE has no dispersion, so it binds large fragments too weakly. A star marks what is adsorbed. Each fragment is alone in its cell on a clean face, where a film that grows is crowded and rough. Energies are electronic, with no zero-point energy unless they say so. The slab is Ru56, with its lowest 28 atoms held, in a cell of 0.93 nm² by 22.5 Å, with a dipole correction. Its k-mesh is 2×2 shifted for structures and 3×3 for energies, which are extrapolated from a Gaussian smearing of 0.2 eV. Each energy had a search for lower electronic states. rev-vdW-DF2's also tested for a magnet, and the other methods have spin only where it found one. Wavenumbers are with the slab held still, so by the reduced mass the stretch of a bond to one of its atoms is too low, by up to about half where that atom is much the lighter. Reactants and products are each at their lowest found, and apart, from runs that aren't among those timed here. Atoms count as bonded within 1.22 times the sum of their covalent radii plus 0.1 Å, and hollows of different stacking aren't told apart.", "search": "The learned potential PET-MAD began 18 scans and 40 guesses with the bonds half made, and refined the lowest, which it also tried at 24 other places. Another learned potential climbed from 32 copies of the lowest tops. DFT tried 4 of the lowest paths, and a lower one may exist. Moves between sites and conformers are taken to be faster than the step. One calculator jumped between all these structures, which is the likely cause of any warning on its trajectory's energy.", "known_errors": ["Against 15 barriers of small molecules on Ru, Rh, Ir and NiAl, derived from measurements (three are those of functionals that match molecular beams, one of them RPBE), the mean absolute error was 0.41 eV (46% of the mean size) in rev-vdW-DF2, 0.50 (55%) in r²SCAN+rVV10, 0.35 (39%) in optB88-vdW and 0.16 (18%) in RPBE. On average rev-vdW-DF2 put the 7 from the gas 0.56 eV (77%) too low, the 5 splittings on the surface 0.29 eV (31%) too low and the 3 recombinations 0.28 eV (22%) too high. In rev-vdW-DF2, 29 differences between them of over 0.2 eV (0.87 on average) were 58% off, and 86% had the right sign. So rev-vdW-DF2 missed our pass mark (0.2 eV and 25%, with differences under 50% off and 85% right in sign). RPBE met it. Trends between faces are barely tested. No measured case had a halogen, a precursor or a large ligand, or was on Mo or a silicide.", "A random 162 steps were searched again on PET-MAD alone, about three times as hard and from another seed. In rev-vdW-DF2 its top was over 0.1 eV lower (about 14% of a typical barrier) in 24, and that much higher in 11. Only 10 of the lower ones were converged saddles that lead to the products, and those were at most 0.5 eV lower.", "As a test of the program alone, VASP made r²SCAN+rVV10 single points on the same structures for 1099 steps of smaller fragments without spin. Its barriers differed from our DFT code's by a mean 0.004 eV (0.6% of their mean size), and by at most 0.03."], "outcome": "The top is a saddle that was converged on DFT's forces, with a negative curvature along its mode. DFT relaxations from its two sides gave the structures before and after it. Those could stop at 0.05 eV/Å, so either may be a shelf and no true minimum.", "top_above_the_reactants_eV": {"rev-vdW-DF2": 0.82, "r²SCAN+rVV10": 0.84, "optB88-vdW": 0.9, "RPBE": 0.91, "range": "0.09 eV, 10% of their mean size (0.08 eV without RPBE)"}, "reaction_energy_eV": {"rev-vdW-DF2": 0.11, "r²SCAN+rVV10": 0.05, "optB88-vdW": 0.16, "RPBE": 0.21, "range": "0.16 eV, 121% of their mean size (0.11 eV without RPBE)", "signs": "agree"}, "rates": {"about": "By transition-state theory, at kT/h over the highest in free energy of the top and the two sides, with no tunnelling, diffusion or count of equivalent paths. Where two fragments meet, a constant is per site, and is to be multiplied by both coverages. The adsorbate's atoms vibrate harmonically on a rigid slab, with imaginary modes and those under 50 cm⁻¹ raised to that, which understates the entropy of what is loosely bound.", "°C": [200, 300, 400], "forward": {"rev-vdW-DF2_zero_point_change_to_the_top_eV": -0.12, "rev-vdW-DF2_prefactor_over_the_top_at_300_°C_per_s": "3.1e+12", "log10_rate_constant_per_s": {"rev-vdW-DF2": [5.0, 6.3, 7.3], "r²SCAN+rVV10": [4.7, 6.1, 7.1], "optB88-vdW": [4.1, 5.6, 6.7], "RPBE": [4.0, 5.5, 6.6], "range": [1.0, 0.8, 0.7], "range_without_RPBE": [0.9, 0.7, 0.6]}}, "backward": {"rev-vdW-DF2_zero_point_change_to_the_top_eV": -0.05, "rev-vdW-DF2_prefactor_over_the_top_at_300_°C_per_s": "5.1e+12", "log10_rate_constant_per_s": {"rev-vdW-DF2": [5.7, 7.0, 7.8], "r²SCAN+rVV10": [4.8, 6.2, 7.2], "optB88-vdW": [5.4, 6.7, 7.6], "RPBE": [5.8, 7.0, 7.9], "range": [1.0, 0.8, 0.7], "range_without_RPBE": [0.9, 0.8, 0.6]}}}, "in_rev-vdW-DF2": {"apart": {"cyclo[C(CHC)CHCHCHCH]*": "C to 4 Ru; C to 1 Ru (×6)", "CHCHCHCHCCHC*": "C to 3 Ru; C to 1 Ru (×3); C to 2 Ru (×3)"}, "along_the_path": {"before": {"eV_against_the_top_on_the_structures_mesh": -0.57, "parting_C4–C11_Å": 1.47, "bonded": "C to 3 Ru; C to 1 Ru (×6)"}, "top": {"eV_against_the_top_on_the_structures_mesh": 0.0, "parting_C4–C11_Å": 1.87, "bonded": "C to 3 Ru; C to 1 Ru (×4); C to 2 Ru (×2)"}, "after": {"eV_against_the_top_on_the_structures_mesh": -0.57, "parting_C4–C11_Å": 2.68, "bonded": "C to 3 Ru (×2); C to 1 Ru (×3); C to 2 Ru (×2)"}}, "at_the_top": {"bonds_to_the_slab_Å": {"C1–Ru(s)": [1.97, 2.08, 2.12], "C2–Ru(s)": [2.22], "C4–Ru(s)": [2.09], "C5–Ru(s)": [2.18], "C7–Ru(s)": [2.21], "C9–Ru(s)": [2.28, 2.51], "C11–Ru(s)": [2.15, 2.18]}, "own_bonds_Å": {"C1–C2": 1.44, "C2–C4": 1.48, "C4–C5": 1.47, "C5–C7": 1.47, "C7–C9": 1.45, "C4–C11": 1.87, "C9–C11": 1.49}, "bader_charge_e": -1.16, "bader_charges_e": {"C1": -0.49, "C2": -0.09, "C4": -0.17, "C5": -0.12, "C7": -0.11, "C9": -0.16, "C11": -0.28}, "work_function_eV": {"clean": 5.2, "with_it": 4.36}, "d_band_centre_of_the_bonded_atoms_when_clean_eV": -1.38, "largest_move_of_a_slab_atom_Å": 0.15, "wavenumbers_cm-1": "474i 155 189 228 325 364 370 430 450 474 505 520 564 619 711 731 757 770 811 878 903 946 986 1045 1075 1095 1136 1216 1269 1287 1303 2842 2930 2985 3008 3074", "structure_Å": "C1 0.00 0.00 1.26; C2 0.20 1.20 2.03; H3 0.87 1.20 2.90; C4 -0.40 2.49 1.65; C5 0.20 3.77 2.02; H6 1.01 3.80 2.76; C7 -0.75 4.89 1.94; H8 -0.55 5.82 2.49; C9 -2.11 4.45 1.68; H10 -2.93 4.98 2.21; C11 -2.20 2.97 1.50; H12 -2.60 2.34 2.33; Ru(s) -1.18 -0.15 -0.31; Ru(s) 1.16 1.22 0.03; Ru(s) 1.02 -1.48 0.15; Ru(s) -1.13 2.55 -0.31; Ru(s) 1.14 3.92 0.05; Ru(s) -1.14 5.28 -0.20; Ru(s) -3.82 5.28 0.05; Ru(s) -3.78 2.50 0.07"}}, "run_times": ["a search for a fragment's poses with the learned potential PET-MAD (68 atoms): 542 s on 16 vCPUs (AMD EPYC).", "a search for a step's saddles with the learned potential PET-MAD (68 atoms): 305 s on 16 vCPUs (Intel Xeon).", "rev-vdW-DF2 search for a saddle and its ends in our DFT code, with the learned potential PET-MAD choosing the steps, 2 runs (68 atoms): 547 to 582 s each on 16 vCPUs (AMD EPYC, Intel Xeon).", "rev-vdW-DF2 relaxation of a slab in our DFT code (56 atoms): 27 s on 16 vCPUs (AMD EPYC).", "rev-vdW-DF2 single point on a slab in our DFT code, with a search for lower electronic states, 3 runs (56 to 68 atoms): 19 to 300 s each on 16 vCPUs (AMD EPYC, Intel Xeon).", "r²SCAN+rVV10 single point on a slab in our DFT code, with a search for lower electronic states, 2 runs (56 to 68 atoms): 134 to 308 s each on 16 vCPUs (AMD EPYC).", "optB88-vdW single point on a slab in our DFT code, with a search for lower electronic states, 2 runs (56 to 68 atoms): 45 to 77 s each on 16 vCPUs (AMD EPYC, Intel Xeon).", "RPBE single point on a slab in our DFT code, with a search for lower electronic states, 2 runs (56 to 68 atoms): 30 to 65 s each on 16 vCPUs (AMD EPYC, Intel Xeon).", "searches for saddles and their ends with a learned potential, and not DFT (68 atoms): 16 s on one shared H100.", "rev-vdW-DF2 force constants of an adsorbate by finite differences in our DFT code, 2 runs (68 atoms): 378 to 388 s each on 16 vCPUs (AMD EPYC)."]}